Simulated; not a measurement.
{"formula": "SrCa2P2", "space_group": "P-3m1", "property": "electronic permittivity and Born charges", "method": {"name": "HSE06 perturbation theory, with the ions held, on the structure from r²SCAN+rVV10", "program": "dft", "known_error": "In our tests of HSE06 on 19 crystals without moments, the electronic permittivity was typically 2% from the measured one, and at worst 35% too low."}, "notes": ["The indices and the reflectance, at normal incidence, hold well below the gap and above the vibrations, and the polarisability is by Clausius and Mossotti's relation. A single permittivity is a mean over directions, and the single index and the reflectance follow from the mean electronic permittivity. The principal indices are listed lowest first, and the birefringence is their spread.", "Tensors have x along a and y in the plane of a and b, and a Born tensor is that of the atom at its site's listed position, with a row for each direction of the field.", "The structure's stability wasn't tested in HSE06.", "The remaining notes are on the crystal's structure and ground state.", "The gap in r²SCAN+rVV10 is typically 20 to 30% too narrow, by our tests."], "structure": {"cell": {"a": 4.689, "c": 7.435}, "sites": [["Sr", "1a", 0, 0, 0], ["Ca", "2d", "1/3", "2/3", 0.3532], ["P", "2d", "1/3", "2/3", 0.7555]], "relaxed_in": "r²SCAN+rVV10", "starting_structure": "a calculated one from the Alexandria database"}, "values": {"electronic_permittivity": 5.91, "refractive_index": 2.43, "principal_refractive_indices": [2.409, 2.409, 2.474], "birefringence": 0.065, "reflectance_below_the_gap": 0.174, "electronic_polarisability_Å3_per_formula_unit": 21.0, "electronic_permittivity_tensor": [[5.8, 0, 0], [0, 5.8, 0], [0, 0, 6.12]], "born_charges_e": [{"site": "Sr", "mean": 2.27, "tensor": [[2.36, 0, 0], [0, 2.36, 0], [0, 0, 2.08]]}, {"site": "Ca", "mean": 1.87, "tensor": [[1.82, 0, 0], [0, 1.82, 0], [0, 0, 1.96]]}, {"site": "P", "mean": -3.0}]}, "ground_state": {"method": "r²SCAN+rVV10", "program": "dft", "energy_above_hull_meV_per_atom": 0, "magnetic_order": "none"}, "run_times": {"this_property": ["HSE06 single point (5 atoms, 36 k-points): 6 s on 16 vCPUs (AMD EPYC).", "HSE06 DFPT permittivity and Born charges with their ground state (5 atoms, 36 k-points, further k-points of its own for the field's response): 53 s on 16 vCPUs (AMD EPYC).", "Together these used 16 vCPU-minutes."]}}